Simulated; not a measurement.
{"title": "The residual resistivity of PtSi (MnP type) with vacancies on sites of Si, 6.0 for each 100 of all its sites, which is 12% of its Si sites", "composition, at.%": {"Si": 46.8, "Pt": 53.2}, "the perfect crystal": "PtSi (MnP type), Pnma (62)", "series": ["The residual resistivity of PtSi (MnP type) with vacancies on sites of Si", "The residual resistivity of PtSi (MnP type) with defects, about 6 for each 100 of all the crystal's sites", "The residual resistivity of silicides with vacancies on sites of Si, about 6 for each 100 of all the crystal's sites"], "method": "The Kubo–Greenwood formula, summed by our own script on the levels and velocities of plane-wave PAW DFT in VASP 6.6.1, in r²SCAN, PBEsol and LDA, all on structures that PBEsol relaxed at 400 eV on 2×2×2 k-points. Each method has one self-consistent run on each cell, on 8 other inequivalent k-points, at 400 eV, with a Gaussian smearing of 0.1 eV and the PBE PAW datasets Si and Pt. The runs have no spin, and no moments were tried. A periodic cell conducts perfectly by itself, so each one's conductivity, as a mean over directions, was summed with an added scattering rate η of 0.1 to 0.5 eV (a Lorentzian's half width), and fitted to 1/(ρ + aη) + cη. The result is the cells' mean ρ, and the extrapolation is our own. The atoms are at rest, so it leaves out phonons, as well as grain boundaries, surfaces, spin–orbit coupling and localisation beyond the cell.", "structures found by": "Three supercells of different shapes each had 100 Si and 100 Pt sites. In each, 12 random Si atoms were taken out. Each cell was shaken and relaxed on the learned potential PET-MAD, and PBEsol then relaxed its atoms and its cell. The disorder is frozen in, and wasn't annealed. We didn't calculate whether the crystal would hold so much, or would hold it in this form, so a real film may instead have other defects, clusters or a second phase.", "our tests": "We compared about 680 of our results with about 3 defects for each 100 sites, in PBEsol, with the dilute limit by another method and program, which they needn't match exactly. In hosts with ample carriers, about 530 defects with no spin gave a median of 0.99 times that limit, with four fifths between 0.78 and 1.22 times, and all between 0.3 and 2.5. Another 70 weak scatterers, whose limit is under 5 µΩ·cm, gave 0.8 to 2.3 times, and 34 that were run with spin 0.2 to 1.9. In semimetals and other hosts with few carriers, 46 gave 0.1 to 3.3 times. That leaves out the cases that we call unresolved and ten whose guests lay in another place, and no larger amount was compared. The functionals share these errors, so their spread is no bound on them.", "lab check": "This method narrowly passed its lab check on crystals. r²SCAN (or PBEsol, for three with moments) was off by a factor of 1.32 on average, where our limit for passing is 1.35, against the measured residual resistivities of 21 crystals with 2 to 26% of vacancies or solutes. It gave 0.6 to 1.3 times the measured value, but 3.5 times for one nitride whose perfect crystal is unstable. It put in the right order all ten pairs that differ only in amount, and whose measured values differ by over 20%. None had interstitials or exchanged atoms, and none was of NiAl, TiN, Ru, Mo, Rh or Ir.", "doubts": ["Some of these results are doubtful; see the notes after them."], "results": {"r²SCAN": {"the residual resistivity, in µΩ·cm": 117, "the same from each cell alone, µΩ·cm": [122, 104, 125], "the same from η of 0.2 to 0.6 eV, µΩ·cm": 125, "the same for the perfect crystal, which should give zero, µΩ·cm": 2.2, "states at the Fermi level, per eV and atom": 0.23, "the perfect crystal's states there": 0.27}, "PBEsol": {"the residual resistivity, in µΩ·cm": 115, "the same from each cell alone, µΩ·cm": [120, 103, 121], "the same from η of 0.2 to 0.6 eV, µΩ·cm": 123, "the same for the perfect crystal, which should give zero, µΩ·cm": 2.8, "states at the Fermi level, per eV and atom": 0.25, "the perfect crystal's states there": 0.29}, "LDA": {"the residual resistivity, in µΩ·cm": 115, "the same from each cell alone, µΩ·cm": [120, 103, 121], "the same from η of 0.2 to 0.6 eV, µΩ·cm": 123, "the same for the perfect crystal, which should give zero, µΩ·cm": 2.9, "states at the Fermi level, per eV and atom": 0.25, "the perfect crystal's states there": 0.28}}, "the methods' range, as % of their mean": 2, "the resistivity over the number of defects for each 100 of all the sites, µΩ·cm": {"r²SCAN": 20, "PBEsol": 19, "LDA": 19}, "each element's rough share of the states at the Fermi level within the atoms' spheres, in r²SCAN, %": {"Si": 18, "Pt": 82}, "the relaxed cells, in PBEsol": {"density, g/cm³": 12.7, "the perfect crystal's density, g/cm³": 12.4, "swelling over the perfect crystal with as many sites, % by volume (unsure by 0.5 points or more)": -3.6, "the largest principal strain of any cell against the perfect crystal, at equal volumes, % (unsure by up to 2 points)": 3.2, "rms move of the atoms from their sites, Å": 0.13, "shortest and typical distance from an atom of the first element to the nearest of the second, Å": {"Si–Si": [2.62, 2.79], "Si–Pt": [2.28, 2.39], "Pt–Pt": [2.59, 2.8]}}, "the first cell": {"vectors, Å": [[5.494, 3.473, -12.022], [10.991, 6.984, 6.024], [5.494, -13.951, -0.018]], "atoms, Å": [["Si", 11.96, -9.66, -8.5], ["Si", 10.0, 6.09, -9.48], ["Si", 7.26, -11.3, 0.42], ["Si", 12.0, -6.14, -8.53], ["Si", 10.03, -7.82, 2.52], ["Si", 14.68, -6.19, -6.53], ["Si", 7.27, -7.81, 0.43], ["Si", 11.95, -2.62, -8.53], ["Si", 9.98, -4.31, 2.48], ["Si", 14.71, -2.63, -6.47], ["Si", 7.36, -4.25, 0.41], ["Si", 6.34, -2.63, -2.59], ["Si", 9.94, -0.83, -3.44], ["Si", 7.11, -0.78, -5.43], ["Si", 11.95, 0.87, -8.53], ["Si", 9.99, -0.89, 2.55], ["Si", 14.73, 0.93, -6.48], ["Si", 7.34, -0.91, 0.42], ["Si", 6.37, 0.99, -2.63], ["Si", 10.04, 2.73, -3.36], ["Si", 9.21, 0.84, -0.5], ["Si", 11.9, 4.33, -8.5], ["Si", 9.97, 2.67, 2.48], ["Si", 14.73, 4.35, -6.42], ["Si", 7.39, 2.71, 0.45], ["Si", 11.94, -9.7, -2.6], ["Si", 10.07, 5.99, -3.49], ["Si", 12.85, -8.1, -5.57], ["Si", 11.99, -9.58, 3.5], ["Si", 10.03, 6.13, 2.43], ["Si", 14.68, 7.81, -6.44], ["Si", 13.04, -7.82, 0.37], ["Si", 11.99, -6.12, -2.53], ["Si", 15.63, -4.5, -3.36], ["Si", 15.87, -6.78, -0.89], ["Si", 12.74, -4.37, -5.54], ["Si", 11.96, -6.06, 3.49], ["Si", 15.5, -4.35, 2.53], ["Si", 20.21, -2.6, -6.48], ["Si", 12.82, -4.4, 0.41], ["Si", 11.97, -2.6, -2.47], ["Si", 15.51, -0.86, -3.49], ["Si", 14.77, -2.71, -0.51], ["Si", 12.72, -0.85, -5.51], ["Si", 11.99, -2.54, 3.46], ["Si", 15.47, -0.78, 2.47], ["Si", 14.59, -2.48, 5.6], ["Si", 12.76, -0.83, 0.47], ["Si", 12.01, 0.95, -2.48], ["Si", 15.5, 2.67, -3.46], ["Si", 14.67, 1.02, -0.5], ["Si", 12.67, 2.66, -5.52], ["Si", 12.01, 0.9, 3.48], ["Si", 3.68, -6.13, -0.44], ["Si", 12.87, 2.89, 0.39], ["Si", 15.43, 6.05, -3.42], ["Si", 12.63, 6.02, -5.47], ["Si", 11.99, 4.41, 3.38], ["Si", 4.37, -0.78, -3.68], ["Si", 3.77, -2.63, -0.56], ["Si", 4.46, 2.56, -9.44], ["Si", 3.48, 0.79, -6.4], ["Si", 18.21, -4.42, -5.47], ["Si", 17.51, -6.03, 3.44], ["Si", 3.78, 0.92, -0.49], ["Si", 17.49, -2.77, -2.47], ["Si", 9.97, -7.86, -9.48], ["Si", 9.15, -9.85, -6.36], ["Si", 18.23, -0.79, -5.5], ["Si", 6.49, -9.6, -2.56], ["Si", 10.01, -8.01, -3.51], ["Si", 9.29, -9.57, -0.53], ["Si", 7.25, -7.97, -5.48], ["Si", 17.46, 0.86, -2.52], ["Si", 9.97, -4.36, -9.5], ["Si", 9.19, -6.16, -6.47], ["Si", 6.37, -6.01, -2.6], ["Si", 10.0, -4.38, -3.45], ["Si", 9.23, -6.02, -0.51], ["Si", 7.18, -4.33, -5.51], ["Si", 6.43, -2.6, -8.54], ["Si", 9.96, -0.88, -9.48], ["Si", 9.17, -2.59, -6.43], ["Si", 7.27, -0.97, -11.61], ["Si", 6.54, 0.9, -8.51], ["Si", 9.97, 2.63, -9.47], ["Si", 9.03, 1.07, -6.42], ["Si", 1.77, -0.88, 0.47], ["Pt", 5.52, 0.86, 1.2], ["Pt", 10.98, -7.86, -7.19], ["Pt", 8.22, 4.39, -10.22], ["Pt", 13.68, -7.92, -7.89], ["Pt", 11.01, -9.57, 1.19], ["Pt", 10.97, -4.4, -7.16], ["Pt", 8.25, -9.55, 1.8], ["Pt", 13.72, -4.37, -7.88], ["Pt", 10.99, -6.08, 1.15], ["Pt", 10.95, -0.87, -7.17], ["Pt", 8.23, -6.07, 1.85], ["Pt", 13.73, -0.87, -7.83], ["Pt", 10.98, -2.62, -4.83], ["Pt", 5.49, -0.82, -1.18], ["Pt", 8.24, -2.58, -4.16], ["Pt", 8.15, -0.89, -1.84], ["Pt", 10.99, -2.6, 1.18], ["Pt", 10.92, 2.54, -7.19], ["Pt", 8.21, -2.58, 1.89], ["Pt", 13.71, 2.66, -7.83], ["Pt", 10.94, 0.9, -4.83], ["Pt", 5.53, 2.62, -1.08], ["Pt", 8.25, 0.97, -4.19], ["Pt", 8.2, 2.57, -1.8], ["Pt", 10.96, 0.85, 1.22], ["Pt", 10.95, 6.12, -7.21], ["Pt", 8.22, 0.89, 1.86], ["Pt", 13.73, 6.06, -7.82], ["Pt", 10.93, 4.29, -4.91], ["Pt", 11.08, -7.88, -1.17], ["Pt", 8.28, 4.28, -4.08], ["Pt", 13.83, -7.61, -1.85], ["Pt", 10.98, 4.33, 1.16], ["Pt", 16.48, -4.34, -7.18], ["Pt", 8.23, 4.41, 1.89], ["Pt", 13.77, -7.83, 4.21], ["Pt", 16.43, -6.15, -4.88], ["Pt", 10.97, -4.37, -1.17], ["Pt", 13.72, -6.12, -4.27], ["Pt", 13.69, -4.39, -1.9], ["Pt", 16.53, -6.01, 1.25], ["Pt", 16.48, -0.82, -7.18], ["Pt", 13.71, -6.06, 1.9], ["Pt", 13.72, -4.29, 4.19], ["Pt", 16.47, -2.64, -4.83], ["Pt", 10.97, -0.83, -1.18], ["Pt", 13.73, -2.62, -4.18], ["Pt", 13.76, -0.85, -1.84], ["Pt", 16.49, -2.59, 1.21], ["Pt", 16.51, 2.64, -7.19], ["Pt", 13.75, -2.61, 1.81], ["Pt", 13.77, -0.79, 4.12], ["Pt", 16.49, 0.89, -4.82], ["Pt", 10.94, 2.55, -1.12], ["Pt", 13.71, 0.91, -4.19], ["Pt", 13.66, 2.73, -1.85], ["Pt", 5.5, -6.06, -4.9], ["Pt", 10.99, 2.67, 4.8], ["Pt", 13.73, 0.97, 1.76], ["Pt", 2.79, -4.38, -1.83], ["Pt", 16.53, 4.39, -4.83], ["Pt", 11.3, 5.22, -1.64], ["Pt", 13.71, 4.34, -4.18], ["Pt", 13.78, 5.98, -1.77], ["Pt", 5.48, -2.62, -4.81], ["Pt", 11.01, 6.12, 4.83], ["Pt", 13.82, 4.36, 1.93], ["Pt", 2.77, -0.83, -1.81], ["Pt", 16.47, 7.83, -4.81], ["Pt", 16.47, -4.44, -1.13], ["Pt", 13.68, 7.75, -4.19], ["Pt", 19.2, -4.42, -1.83], ["Pt", 5.51, 0.99, -4.85], ["Pt", 5.44, -11.29, -1.14], ["Pt", 2.84, 1.05, -4.13], ["Pt", 8.27, -11.3, -1.8], ["Pt", 10.96, -9.62, -10.85], ["Pt", 16.51, -0.95, -1.19], ["Pt", 19.21, -2.6, -4.19], ["Pt", 8.25, -7.97, -7.79], ["Pt", 11.05, -9.68, -4.86], ["Pt", 5.5, -7.83, -1.19], ["Pt", 8.3, -9.67, -4.15], ["Pt", 8.26, -7.78, -1.84], ["Pt", 10.98, -6.1, -10.86], ["Pt", 16.46, 2.6, -1.2], ["Pt", 8.27, -6.1, -10.13], ["Pt", 8.23, -4.35, -7.81], ["Pt", 10.98, -6.19, -4.83], ["Pt", 5.5, -4.35, -1.12], ["Pt", 8.23, -6.13, -4.19], ["Pt", 8.18, -4.31, -1.87], ["Pt", 5.5, -6.09, 1.18], ["Pt", 5.48, -0.81, -7.24], ["Pt", 8.28, -2.64, -10.15], ["Pt", 8.23, -0.85, -7.79], ["Pt", 5.47, -2.58, 1.18], ["Pt", 5.47, 2.56, -7.2], ["Pt", 8.22, 0.78, -10.25], ["Pt", 8.19, 2.67, -7.94]]}, "notes_on_the_results": {"doubts": ["Even with no defects, the shaken crystal's atoms ended 0.10 Å (rms) from the sites that another functional gave, so the host is unstable, or its structure depends on the functional. Its own distortion is in these values and in the perfect crystal's.", "In our other runs, in r²SCAN, this crystal distorted throughout a point defect's cell, so part of the value may come from the host's own distortion.", "A cell changed its shape by 3%, which a film's surroundings might not allow."]}, "run_times": ["relaxations with the learned potential PET-MAD, and not DFT, 4 runs (188 to 200 atoms): 22 to 80 s each on 4 vCPUs (AMD EPYC, Intel Xeon).", "PBEsol relaxation, in VASP, 4 runs (188 to 200 atoms): 1,197 to 3,210 s each on 32 vCPUs (AMD EPYC, Intel Xeon).", "r²SCAN single point with optical matrix elements, in VASP, 6 runs (188 to 200 atoms): 1,294 to 2,291 s each on 32 vCPUs (AMD EPYC, Intel Xeon).", "PBEsol single point with optical matrix elements, in VASP, 6 runs (188 to 200 atoms): 803 to 1,388 s each on 32 vCPUs (AMD EPYC, Intel Xeon).", "LDA single point with optical matrix elements, in VASP, 6 runs (188 to 200 atoms): 789 to 2,055 s each on 32 vCPUs (AMD EPYC, Intel Xeon)."]}